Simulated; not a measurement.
{"formula": "Hf3FeCo8", "space_group": "R3m", "property": "orbital make-up of the electronic states", "method": {"name": "r²SCAN, with Löwdin's projections of the states", "program": "our DFT code", "known_error": "In our tests on 61 crystals, our DFT code and VASP agreed within 0.05 eV on a centre and 1 point on a share nine times in ten, but another choice of orbitals often changes a share by 10 to 60% of itself, and typically moves a centre by 0.1 eV, or by 0.3 for an early metal's d and 0.7 for a metal's p."}, "notes": ["Our DFT code projects the states on free atoms' orbitals, made orthogonal by Löwdin's method, and our own script averages over energy, so counts and shares are approximate.", "A shell's centre is the mean energy of the middle 80% of its filled states, over all its element's atoms, and its marks are the means around their 10% and 90% points. Its count includes its share of the bonds, so a formally empty shell has one too.", "Energies are from the Fermi level, and states are counted down to −12 eV, or −17 for Hf 5d. A shell may have gaps between its marks, so its centre is a mean and needn't be a level. Weight in a distant band can pull a mark far out, and the centre too.", "Densities of states are of both spins, and are converged to about 5%, except beside narrow peaks and in dips. Those at the Fermi level are averaged over about 0.1 eV, so beside a steep edge they take in its tail.", "The rest of the states lies in shells that aren't named, such as most elements' outer s, or in no orbital, as between the atoms. Most metals' empty p shells aren't projected on, so their neighbours' counts and shares take in part of that weight.", "These states are calculated without spin–orbit coupling, which would split Hf 5d.", "The remaining notes are on the crystal's structure and ground state.", "r²SCAN puts the magnetic metals Cr, Fe and Co too low in energy beside many of their compounds, so one that has been made can seem unstable, most of all where that element is among its competing phases.", "r²SCAN can give a metal moments that are too large, or that the real one lacks, and can choose the wrong order."], "structure": {"cell": {"a": 4.809, "c": 23.612}, "sites": [["Hf", "3a", 0, 0, 0], ["Hf", "3a", 0, 0, 0.1276], ["Hf", "3a", 0, 0, 0.5104], ["Fe", "3a", 0, 0, 0.6312], ["Co", "3a", 0, 0, 0.3164], ["Co", "3a", 0, 0, 0.8163], ["Co", "9b", 0.1672, 0.8328, 0.3991], ["Co", "9b", 0.1662, 0.8338, 0.9007]], "relaxed_in": "r²SCAN", "starting_structure": "a calculated one from the Alexandria database"}, "values": {"filled_shells": {"Hf 5d": {"electrons_per_atom": 3.3, "centre_eV": -2.85, "lower_mark_eV": -5.2, "upper_mark_eV": -0.7}, "Fe 3d": {"electrons_per_atom": 6.6, "centre_eV": -3.29, "lower_mark_eV": -4.8, "upper_mark_eV": -1.1}, "Co 3d": {"electrons_per_atom": 7.8, "centre_eV": -2.65, "lower_mark_eV": -4.5, "upper_mark_eV": -0.9}}, "states_at_the_fermi_level_per_eV_per_atom": 0.65, "mean_states_per_eV_per_atom_in_ranges_from_the_fermi_level": {"−1.5 to 0 eV": 0.84, "−0.3 to 0 eV": 0.87, "0 to 0.3 eV": 0.63, "0 to 1.5 eV": 1.08}, "shares_at_the_fermi_level_percent": {"Co 3d": 62, "Hf 5d": 18, "Fe 3d": 6, "the rest": 14}, "states_at_the_fermi_level_per_eV_per_atom_of_its_element": {"Hf 5d": 0.46, "Fe 3d": 0.47, "Co 3d": 0.61}}, "ground_state": {"method": "r²SCAN", "program": "our DFT code", "energy_above_hull_meV_per_atom": 47, "magnetic_order": "ferromagnetic"}, "notes_on_the_results": {"notes": ["Within 1.5 eV of the Fermi level the density of states, per eV and atom and averaged over about 0.1 eV, is highest (1.60) at +0.80 eV. It stays above half of that from +0.28 to +1.23 eV. Within 1.5 eV of the Fermi level it is lowest (0.51) at −0.80 eV."]}, "run_times": {"this_property": ["Our DFT code, r²SCAN single point with density of states (12 atoms, 9×9×9 k-mesh, 16×16×16 k-mesh for the density of states, spin-polarised): 3.7 min on 16 vCPUs (AMD EPYC)."]}}